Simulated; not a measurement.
{"material": "Fe₃Ge on CdSe(000-1)", "family": "metallic compounds on III–V and II–VI semiconductors", "design": {"semiconductor": "CdSe", "face": "(000-1)", "contact": "Fe3Ge"}, "name": "Fe₃Ge on CdSe(000-1)", "semiconductor": "CdSe", "semiconductor_face": "(000-1)", "contact": "Fe3Ge", "contact_structure": "relaxed from COD 1001144", "contact_space_group": "P6_3/mmc", "spin": "collinear, started from parallel moments", "terminating_element": null, "segregated_element": null, "method": "Periodic cells of alternating semiconductor and contact, each with two interfaces and its own orientation of the contact, which takes the strain. The learned potential PET-MAD chose each cell's endings and arrangement. Our DFT code then relaxed all but the semiconductor's middle in r²SCAN (PAW, 480 eV). A barrier joins r²SCAN's Fermi level to the bulk's HSE06 band edges through the electrostatic potential in that middle, with spin–orbit coupling in the valence edge. It is the named face's, and the interface energy is the mean of that face's and the opposite one's. The interface energy is against the bulk semiconductor and the strained contact, whose strain energy is r²SCAN's, at the chemical potentials given, which are in the middle of any range that is left free, and against the pure element for any added atoms. What any stress in that crystal adds to their difference is taken out. The comparison with measurements doesn't test that strain energy. The interface energy with no reservoir has each cell at the potentials that favour it least, of those that the two crystals allow. A relaxation has settled once its forces are under 0.12 eV/Å and the next step promises under 0.03 eV, or once they are under 0.35 eV/Å and two steps have gained under 0.03 eV.", "check_against_measurements": {"summary": "This method failed its comparison with measurements on such contacts. Against 47 published barriers of cleanly laid contacts on III–V crystals, nearly all pure metals and two on an antimony-covered face, it was 0.30 eV off (root mean square), and 0.19 eV too low on average. The difference between two contacts on one crystal was 0.22 eV off, which is worse than the 0.17 eV of predicting none, though the difference between two semiconductors under one metal did beat that. These compounds, the ordered alloys and interface energies are unchecked. So these values are this method's, and aren't known to be a real contact's.", "properties": {}}, "notes": ["with one cell, the barrier is that of the arrangement found, and another search could give a different one", "on this polar face the barrier is rough, as the potential's slope in the semiconductor's middle is followed in a straight line to the face", "every interface is clean and at 0 K; the search lets the outer 3 to 4 Å of each crystal mix, which for a reactive metal can take up most or all of the contact, as that may be only 11 Å thick", "the search is short and can miss the lowest arrangement, and the barriers have no image lowering or band bending", "the k-mesh is shifted to leave out the zone's centre, so states at a band's very edge aren't sampled; a negative barrier means that the Fermi level lies in the band, and its size is rough", "VASP supplied the band edges' small steps from the k-mesh to the true extrema, and the spin–orbit shift", "the search could add or remove outer atoms, so the element that meets the contact needn't be the one that usually ends this face", "the comparison with measurements above has no II–VI crystal; in a separate one, electron barriers on ZnS, ZnTe and CdTe were nearly 0.4 eV too low"], "caution": "Some of these results are doubtful; see the notes after them.", "electron_barrier_eV": 0.44, "hole_barrier_eV": 0.97, "hse06_band_gap_eV": 1.41, "interface_energy_J_per_m2": 0.96, "interface_energy_with_no_reservoir_J_per_m2": 1.35, "values_are": "means over the cells", "cells_without_a_result": 0, "barrier_standard_error_eV": 0.14, "barrier_standard_error_is": "from the 0.14 eV by which such a contact's cells usually scatter", "chemical_potentials_against_the_elements_eV": {"Cd": -0.76, "Se": -0.76, "Fe": -0.03, "Ge": -0.08}, "cells": [{"contact_face": "(0001)", "contact_strains_percent": [-3.0, -3.0], "area_angstrom2": 65.4, "formula": "Cd27Fe72Ge25Se31", "electron_barrier_eV": 0.44, "hole_barrier_eV": 0.97, "interface_energy_J_per_m2": 0.96, "rough_electron_barrier_at_the_opposite_face_eV": 0.02, "k_mesh": [4, 4, 1], "largest_force_eV_per_angstrom": 0.076, "relaxation_settled": true, "thickest_mixed_layer_angstrom": 0.0, "contact_atoms": 97, "contact_atoms_over_3.6_angstrom_from_the_semiconductors": 72, "structure_from_the_learned_potential": {"lattice_angstrom": [[8.692, 0.0, 0.0], [4.346, 7.528, 0.0], [-5.436, -2.141, 41.666]], "species": ["Fe", "Fe", "Fe", "Fe", "Fe", "Fe", "Fe", "Fe", "Fe", "Ge", "Ge", "Ge", "Fe", "Fe", "Fe", "Ge", "Ge", "Ge", "Fe", "Fe", "Fe", "Fe", "Fe", "Fe", "Se", "Se", "Se", "Ge", "Se", "Cd", "Cd", "Cd", "Cd", "Se", "Se", "Se", "Se", "Cd", "Cd", "Cd", "Cd", "Se", "Se", "Se", "Se", "Cd", "Cd", "Cd", "Cd", "Se", "Se", "Se", "Se", "Cd", "Cd", "Cd", "Cd", "Se", "Se", "Se", "Se", "Cd", "Cd", "Cd", "Cd", "Se", "Se", "Se", "Se", "Cd", "Cd", "Cd", "Cd", "Se", "Se", "Se", "Se", "Cd", "Cd", "Cd", "Se", "Se", "Se", "Fe", "Fe", "Fe", "Fe", "Ge", "Fe", "Fe", "Ge", "Ge", "Fe", "Fe", "Fe", "Ge", "Ge", "Fe", "Ge", "Fe", "Fe", "Fe", "Fe", "Fe", "Fe", "Fe", "Fe", "Fe", "Fe", "Fe", "Fe", "Fe", "Fe", "Ge", "Ge", "Ge", "Fe", "Fe", "Fe", "Fe", "Fe", "Fe", "Ge", "Ge", "Ge", "Fe", "Fe", "Fe", "Fe", "Fe", "Fe", "Fe", "Fe", "Fe", "Fe", "Fe", "Fe", "Ge", "Ge", "Ge", "Fe", "Fe", "Fe", "Fe", "Fe", "Fe", "Ge", "Ge", "Ge", "Fe", "Fe", "Fe", "Fe", "Fe", "Fe"], "cartesian_positions_angstrom": [[0.71, 1.271, -15.8], [7.249, 7.51, -15.8], [2.923, 2.522, -15.792], [7.238, 5.002, -15.684], [5.102, 3.77, -15.685], [7.237, 2.541, -15.685], [9.463, 6.276, -15.646], [11.576, 7.501, -15.639], [2.888, 5.062, -15.645], [5.05, 6.256, -15.623], [9.419, 3.81, -15.62], [5.116, 1.249, -15.619], [5.872, 7.661, -13.868], [3.493, 1.255, -13.862], [1.517, 2.394, -13.863], [8.003, 6.215, -13.73], [3.669, 3.824, -13.729], [7.904, 1.274, -13.727], [5.863, 5.067, -13.606], [7.977, 3.699, -13.601], [5.733, 2.554, -13.6], [3.635, 6.396, -13.478], [10.245, 4.965, -13.476], [10.047, 7.483, -13.474], [5.342, 6.613, -11.928], [9.578, 3.385, -11.924], [4.665, 1.322, -11.922], [6.524, 3.777, -11.804], [10.878, 6.279, -11.756], [6.52, 3.769, -9.236], [4.471, 0.224, -9.278], [10.616, 3.773, -9.276], [4.468, 7.316, -9.289], [6.729, 1.241, -8.429], [8.604, 5.216, -8.43], [2.169, 1.26, -8.492], [4.226, 4.856, -8.43], [6.519, 1.255, -5.757], [8.692, 5.018, -5.757], [2.173, 1.255, -5.757], [4.346, 5.018, -5.757], [0.0, 0.0, -4.877], [2.173, 3.764, -4.877], [4.346, 0.0, -4.877], [6.519, 3.764, -4.877], [0.0, 0.0, -2.212], [2.173, 3.764, -2.212], [4.346, 0.0, -2.212], [6.519, 3.764, -2.212], [6.519, 1.255, -1.332], [8.692, 5.018, -1.332], [2.173, 1.255, -1.332], [4.346, 5.018, -1.332], [6.519, 1.255, 1.332], [8.692, 5.018, 1.332], [2.173, 1.255, 1.332], [4.346, 5.018, 1.332], [0.0, 0.0, 2.212], [2.173, 3.764, 2.212], [4.346, 0.0, 2.212], [6.519, 3.764, 2.212], [0.0, 0.0, 4.877], [2.173, 3.764, 4.877], [4.346, 0.0, 4.877], [6.519, 3.764, 4.877], [6.519, 1.255, 5.757], [8.692, 5.018, 5.757], [2.173, 1.255, 5.757], [4.346, 5.018, 5.757], [6.638, 1.236, 8.409], [8.629, 5.04, 8.413], [2.095, 1.13, 8.451], [4.283, 5.175, 8.356], [2.158, 3.751, 9.186], [4.328, 7.508, 9.516], [6.404, 3.802, 9.264], [8.794, 7.522, 9.334], [9.688, 6.71, 11.709], [5.436, 4.083, 11.711], [2.534, 4.25, 11.731], [1.154, 1.743, 12.224], [6.887, 6.47, 12.306], [6.72, 1.607, 12.31], [8.342, 1.654, 13.894], [1.782, 0.382, 13.897], [1.847, 2.89, 14.056], [3.954, 4.126, 14.035], [3.962, 6.614, 14.041], [10.476, 5.42, 14.064], [8.372, 6.592, 14.087], [3.966, 1.61, 14.08], [8.353, 4.119, 14.085], [6.085, 0.284, 14.098], [6.067, 2.932, 14.101], [6.106, 5.259, 14.111], [6.887, 1.614, 15.97], [6.858, 6.645, 15.972], [0.36, 0.384, 15.982], [2.528, 4.146, 16.047], [2.505, 1.607, 16.036], [9.06, 2.851, 16.044], [4.697, 2.893, 16.074], [4.686, 5.37, 16.068], [9.059, 5.397, 16.087], [11.224, 6.632, 16.078], [4.698, 0.359, 16.092], [6.885, 4.123, 16.099], [8.307, 6.632, 18.026], [8.312, 1.616, 18.007], [3.98, 4.147, 18.046], [1.796, 0.354, 18.006], [6.143, 2.861, 18.014], [10.507, 5.402, 18.053], [8.348, 4.115, 18.048], [3.993, 6.66, 18.027], [3.96, 1.624, 18.038], [6.171, 5.386, 18.015], [6.152, 0.382, 18.022], [1.818, 2.876, 18.024], [9.058, 5.403, 20.023], [0.362, 0.385, 20.009], [4.718, 2.884, 20.01], [6.866, 6.64, 20.032], [6.879, 1.627, 20.031], [2.527, 4.121, 20.039], [9.057, 2.855, 20.013], [4.7, 5.374, 20.009], [4.712, 0.348, 20.011], [6.859, 4.137, 19.999], [11.214, 6.645, 20.02], [2.515, 1.607, 20.01], [8.333, 6.649, 22.012], [8.342, 1.618, 22.013], [4.002, 4.135, 22.006], [1.795, 0.388, 22.012], [6.142, 2.898, 22.01], [10.489, 5.4, 22.011], [8.319, 4.123, 21.984], [3.993, 6.638, 21.993], [3.979, 1.634, 21.986], [6.149, 5.366, 22.013], [6.153, 0.359, 22.018], [1.799, 2.858, 22.016], [9.054, 5.373, 23.973], [0.326, 0.379, 24.007], [4.73, 2.856, 24.015], [6.818, 6.628, 23.985], [6.894, 1.678, 23.986], [2.57, 4.089, 23.98], [9.07, 2.904, 24.005], [4.67, 5.381, 24.02], [4.684, 0.379, 23.98], [6.893, 4.164, 24.02], [11.242, 6.651, 23.985], [2.548, 1.587, 24.009]]}, "structure_relaxed_in_r2scan": {"lattice_angstrom": [[8.692, 0.0, 0.0], [4.346, 7.528, 0.0], [-5.498, -2.12, 43.154]], "species": ["Fe", "Fe", "Fe", "Fe", "Fe", "Fe", "Fe", "Fe", "Fe", "Ge", "Ge", "Ge", "Fe", "Fe", "Fe", "Ge", "Ge", "Ge", "Fe", "Fe", "Fe", "Fe", "Fe", "Fe", "Se", "Se", "Se", "Ge", "Se", "Cd", "Cd", "Cd", "Cd", "Se", "Se", "Se", "Se", "Cd", "Cd", "Cd", "Cd", "Se", "Se", "Se", "Se", "Cd", "Cd", "Cd", "Cd", "Se", "Se", "Se", "Se", "Cd", "Cd", "Cd", "Cd", "Se", "Se", "Se", "Se", "Cd", "Cd", "Cd", "Cd", "Se", "Se", "Se", "Se", "Cd", "Cd", "Cd", "Cd", "Se", "Se", "Se", "Se", "Cd", "Cd", "Cd", "Se", "Se", "Se", "Fe", "Fe", "Fe", "Fe", "Ge", "Fe", "Fe", "Ge", "Ge", "Fe", "Fe", "Fe", "Ge", "Ge", "Fe", "Ge", "Fe", "Fe", "Fe", "Fe", "Fe", "Fe", "Fe", "Fe", "Fe", "Fe", "Fe", "Fe", "Fe", "Fe", "Ge", "Ge", "Ge", "Fe", "Fe", "Fe", "Fe", "Fe", "Fe", "Ge", "Ge", "Ge", "Fe", "Fe", "Fe", "Fe", "Fe", "Fe", "Fe", "Fe", "Fe", "Fe", "Fe", "Fe", "Ge", "Ge", "Ge", "Fe", "Fe", "Fe", "Fe", "Fe", "Fe", "Ge", "Ge", "Ge", "Fe", "Fe", "Fe", "Fe", "Fe", "Fe"], "cartesian_positions_angstrom": [[0.791, 1.235, -16.031], [7.24, 7.559, -16.022], [2.885, 2.456, -16.02], [7.242, 4.957, -16.024], [5.134, 3.756, -16.025], [7.231, 2.533, -16.028], [9.495, 6.255, -15.935], [11.575, 7.46, -15.931], [2.885, 5.055, -15.939], [5.08, 6.258, -15.966], [9.433, 3.757, -15.971], [5.092, 1.234, -15.96], [5.826, 7.541, -13.84], [3.608, 1.24, -13.837], [1.488, 2.477, -13.844], [7.982, 6.259, -13.942], [3.641, 3.751, -13.942], [7.994, 1.248, -13.947], [5.827, 4.971, -13.827], [7.955, 3.758, -13.818], [5.839, 2.533, -13.829], [3.635, 6.271, -13.554], [10.165, 5.003, -13.543], [10.16, 7.513, -13.547], [5.578, 6.436, -11.784], [9.348, 3.244, -11.782], [4.709, 1.564, -11.785], [6.528, 3.756, -11.74], [10.894, 6.257, -11.522], [6.533, 3.764, -9.114], [4.436, 0.121, -9.348], [10.738, 3.819, -9.382], [4.392, 7.389, -9.378], [6.659, 1.223, -8.4], [8.658, 5.159, -8.4], [2.165, 1.27, -8.504], [4.264, 4.919, -8.399], [6.519, 1.255, -5.757], [8.692, 5.018, -5.757], [2.173, 1.255, -5.757], [4.346, 5.018, -5.757], [0.0, 0.0, -4.877], [2.173, 3.764, -4.877], [4.346, 0.0, -4.877], [6.519, 3.764, -4.877], [0.0, 0.0, -2.212], [2.173, 3.764, -2.212], [4.346, 0.0, -2.212], [6.519, 3.764, -2.212], [6.519, 1.255, -1.332], [8.692, 5.018, -1.332], [2.173, 1.255, -1.332], [4.346, 5.018, -1.332], [6.519, 1.255, 1.332], [8.692, 5.018, 1.332], [2.173, 1.255, 1.332], [4.346, 5.018, 1.332], [0.0, 0.0, 2.212], [2.173, 3.764, 2.212], [4.346, 0.0, 2.212], [6.519, 3.764, 2.212], [0.0, 0.0, 4.877], [2.173, 3.764, 4.877], [4.346, 0.0, 4.877], [6.519, 3.764, 4.877], [6.519, 1.255, 5.757], [8.692, 5.018, 5.757], [2.173, 1.255, 5.757], [4.346, 5.018, 5.757], [6.637, 1.248, 8.419], [8.647, 5.04, 8.426], [2.113, 1.177, 8.481], [4.315, 5.193, 8.361], [2.197, 3.798, 9.253], [4.34, 7.535, 9.474], [6.421, 3.811, 9.267], [8.794, 7.529, 9.312], [9.58, 6.769, 11.751], [5.51, 4.069, 11.756], [2.479, 4.205, 11.841], [1.153, 1.764, 12.263], [6.832, 6.489, 12.284], [6.674, 1.581, 12.268], [8.27, 1.582, 14.177], [1.718, 0.34, 14.197], [1.748, 2.88, 14.241], [3.944, 4.126, 14.182], [3.903, 6.597, 14.291], [10.422, 5.412, 14.206], [8.28, 6.62, 14.243], [3.919, 1.613, 14.368], [8.259, 4.121, 14.37], [6.066, 0.32, 14.242], [6.066, 2.879, 14.241], [6.069, 5.326, 14.254], [6.836, 1.616, 16.405], [6.823, 6.635, 16.408], [0.344, 0.416, 16.4], [2.484, 4.125, 16.395], [2.439, 1.616, 16.452], [9.025, 2.829, 16.449], [4.694, 2.924, 16.42], [4.68, 5.341, 16.416], [9.026, 5.431, 16.413], [11.132, 6.642, 16.412], [4.684, 0.316, 16.435], [6.782, 4.126, 16.453], [8.316, 6.647, 18.562], [8.319, 1.615, 18.57], [3.971, 4.129, 18.573], [1.73, 0.405, 18.562], [6.086, 2.916, 18.576], [10.42, 5.421, 18.563], [8.271, 4.136, 18.569], [3.927, 6.637, 18.552], [3.933, 1.626, 18.57], [6.073, 5.348, 18.584], [6.082, 0.326, 18.571], [1.732, 2.841, 18.573], [9.016, 5.415, 20.706], [0.323, 0.396, 20.703], [4.668, 2.907, 20.721], [6.826, 6.637, 20.718], [6.826, 1.623, 20.72], [2.483, 4.13, 20.718], [9.014, 2.849, 20.713], [4.666, 5.359, 20.728], [4.67, 0.338, 20.712], [6.788, 4.132, 20.738], [11.138, 6.64, 20.709], [2.443, 1.623, 20.71], [8.313, 6.637, 22.856], [8.317, 1.619, 22.855], [3.973, 4.132, 22.886], [1.746, 0.395, 22.855], [6.087, 2.905, 22.889], [10.437, 5.414, 22.854], [8.278, 4.129, 22.865], [3.936, 6.641, 22.864], [3.934, 1.623, 22.856], [6.091, 5.354, 22.891], [6.093, 0.336, 22.858], [1.744, 2.848, 22.857], [9.032, 5.422, 24.99], [0.34, 0.407, 24.997], [4.679, 2.915, 25.036], [6.835, 6.637, 25.021], [6.832, 1.621, 25.023], [2.492, 4.133, 25.019], [9.029, 2.836, 24.998], [4.688, 5.349, 25.047], [4.682, 0.326, 24.988], [6.788, 4.127, 25.044], [11.133, 6.643, 24.996], [2.442, 1.624, 24.989]]}}], "notes_on_the_results": {"notes": ["in cell 1 the two interfaces together are rich in the semiconductor's anions, as the search could choose among a face's endings and add atoms; a real contact with fewer to draw on could have another barrier", "the search could add or remove atoms at the chemical potentials given, as if from a reservoir, and the interface energy includes what that gained; had the two crystals been their only source, with pure elements left over, the same cells would give 1.35 J/m², or less if those elements reacted in turn", "the learned potential has this contact's own cell up to 6% from r²SCAN's, so its choice of cells is less sure", "the calculated gap is 0.2 to 0.4 eV narrower than the measured one", "the learned potential has no spin; in r²SCAN the moments were started parallel, and some may have turned over; no other start was tried, though another order may lie lower, and the real crystal may be antiferromagnetic or nonmagnetic"]}, "run_times": ["structure search with the learned potential PET-MAD (155 atoms): 896 s on 16 vCPUs (AMD EPYC).", "r²SCAN relaxation in our DFT code (155 atoms): 3,366 s on 16 vCPUs (AMD EPYC).", "r²SCAN single point in our DFT code (155 atoms): 5,001 s on 60 vCPUs (AMD EPYC).", "r²SCAN relaxation of the bulk contact, strained and unstrained, in our DFT code (8 atoms): 79 s on 4 vCPUs (AMD EPYC)."]}